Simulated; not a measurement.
{"formula": "Mg3Al2Se6", "space_group": "R3", "property": "dielectric response", "method": {"name": "r²SCAN perturbation theory for the field, and r²SCAN+rVV10 finite displacements for the vibrations, at 0 K", "program": "dft", "known_error": "In our tests against measurements, in r²SCAN, electronic permittivities of main-group and closed-shell compounds were typically 4% too high (65 crystals), and static ones under 20 were 4% off (85, mostly measured at room temperature)."}, "notes": ["The indices and the reflectance, at normal incidence, hold well below the gap and above the vibrations, and the polarisability is by Clausius and Mossotti's relation. A single permittivity is a mean over directions, and the single index and the reflectance follow from the mean electronic permittivity. The principal indices are listed lowest first, and the birefringence is their spread.", "Tensors have x along a and y in the plane of a and b, and a Born tensor is that of the atom at its site's listed position, with a row for each direction of the field. An element's sites are numbered in the structure's order.", "The listed frequencies are harmonic, at Γ and transverse, with each degenerate set given once. Stability away from Γ wasn't calculated.", "The static permittivity is for a cell that keeps its shape, so it leaves out any part from a piezoelectric strain.", "The remaining notes are on the crystal's structure and ground state.", "The gap in r²SCAN+rVV10 is typically 20 to 30% too narrow, by our tests."], "structure": {"cell": {"a": 7.109, "c": 19.646}, "sites": [["Mg", "9b", 0.0048, 0.3133, 0], ["Al", "3a", 0, 0, 0.1686], ["Al", "3a", 0, 0, 0.5046], ["Se", "3a", 0, 0, 0.2907], ["Se", "3a", 0, 0, 0.6276], ["Se", "3a", 0, 0, 0.9449], ["Se", "9b", 0.0251, 0.3348, 0.1315]], "relaxed_in": "r²SCAN+rVV10", "starting_structure": "a calculated one, made by putting other elements into a structure from the Materials Project or the Crystallography Open Database and relaxing it with the learned potential PET-OMat"}, "values": {"static_permittivity": 7.25, "electronic_permittivity": 4.65, "ionic_permittivity": 2.6, "refractive_index": 2.16, "principal_refractive_indices": [2.151, 2.151, 2.165], "birefringence": 0.015, "reflectance_below_the_gap": 0.134, "electronic_polarisability_Å3_per_formula_unit": 37.5, "static_permittivity_tensor": [[7.11, 0, 0], [0, 7.11, 0], [0, 0, 7.52]], "electronic_permittivity_tensor": [[4.63, 0, 0], [0, 4.63, 0], [0, 0, 4.69]], "born_charges_e": [{"site": "Mg", "mean": 1.91, "tensor": [[1.81, -0.03, 0.25], [-0.04, 1.85, 0.02], [0.21, -0.21, 2.06]]}, {"site": "Al1", "mean": 2.52, "tensor": [[2.57, 0.54, 0], [-0.54, 2.57, 0], [0, 0, 2.43]]}, {"site": "Al2", "mean": 2.5, "tensor": [[2.58, -0.54, 0], [0.54, 2.58, 0], [0, 0, 2.34]]}, {"site": "Se1", "mean": -1.85, "tensor": [[-1.67, -0.03, 0], [0.03, -1.67, 0], [0, 0, -2.21]]}, {"site": "Se2", "mean": -1.85, "tensor": [[-1.74, 0.06, 0], [-0.06, -1.74, 0], [0, 0, -2.08]]}, {"site": "Se3", "mean": -1.71, "tensor": [[-1.9, -0.04, 0], [0.04, -1.9, 0], [0, 0, -1.34]]}, {"site": "Se4", "mean": -1.77, "tensor": [[-1.06, -0.01, -0.32], [-0.01, -2.49, -0.08], [-0.31, -0.02, -1.77]]}], "infrared_active_frequencies_cm-1": [58, 67, 74, 91, 110, 112, 125, 173, 189, 210, 260, 261, 270, 272, 325, 330, 341, 349, 361, 365], "permittivity_that_each_adds": [0.03, 0.11, 0.15, 0.0, 0.03, 0.01, 0.03, 0.0, 0.0, 0.0, 0.34, 0.24, 0.17, 0.41, 0.34, 0.5, 0.02, 0.0, 0.06, 0.15], "other_optical_frequencies_cm-1": [], "highest_polar_longitudinal_frequency_cm-1": 393}, "ground_state": {"method": "r²SCAN+rVV10", "program": "dft", "energy_above_hull_meV_per_atom": 49, "magnetic_order": "none"}, "notes_on_the_results": {"notes": ["Of the 2.60 that the ions add to the mean permittivity, 0.50 comes from the vibration at 330 cm⁻¹ (kinetic energy 47% Mg, 31% Al and 23% Se), 0.41 from that at 272 cm⁻¹ (81% Mg and 16% Se) and 0.34 from that at 260 cm⁻¹ (73% Mg and 27% Se). The lowest vibration that adds 0.1 or more is at 67 cm⁻¹ (90% Se), and adds 0.11. The polar vibrations' mean frequency, weighted by what each adds and taken over inverse squares, is 176 cm⁻¹. That leaves out those under 67 cm⁻¹, which together add only 0.03.", "The lowest optical vibration's kinetic energy is 80% Se and 13% Mg, and the highest one's 81% Al and 10% Se."]}, "run_times": {"this_property": ["r²SCAN+rVV10 finite-difference Γ-point phonons with their ground state (11 atoms, 4×4×4 k-mesh): 3.2 min on 4 vCPUs (AMD EPYC 9R45).", "r²SCAN DFPT permittivity and Born charges with their ground state (11 atoms, 4×4×4 k-mesh, further k-points of its own for the field's response): 78 s on 4 vCPUs (Intel Xeon 6975P-C).", "Together these used 18 vCPU-minutes."]}}